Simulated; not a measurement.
{"formula": "Ag(XeF2)2(PF6)", "space_group": "I4/mcm", "property": "effective masses", "method": {"name": "r²SCAN+rVV10 without spin–orbit coupling or phonons, as the bare bands' conductivity masses, averaged over each edge's carriers at 300 K", "program": "The DFT code and BoltzTraP2 26.3.1", "known_error": "In our tests against HSE06 with spin–orbit coupling, r²SCAN's mean masses were 8% off for the electrons of 12 semiconductors and 13% off for the holes of nine, which were mostly too light."}, "notes": ["A carrier's mass is the harmonic mean over directions.", "The distance to the next band is the least at one k-point, among the states within 0.1 eV of the edge.", "Spin–orbit coupling on its heavy atoms can change the masses markedly.", "Spin–orbit coupling splits a degenerate valence top, and can make the holes' density-of-states mass lighter.", "Coordinates of k are in the reciprocal axes of the conventional cell.", "The remaining notes are on the crystal's structure and ground state.", "A measured crystal that otherwise matches it is reported with a distortion to a lower symmetry, which the calculated one lacks.", "r²SCAN+rVV10 puts Cu's and Ag's filled d levels too high, so such a compound's gap is typically 1 to 2 eV too narrow, and can close."], "values": {"electron_mass_mₑ": 1.9, "electron_masses_by_direction_mₑ": {"in the ab plane": 1.6, "along c": 3.1}, "electron_density_of_states_mass_mₑ": 2.0, "effective_density_of_conduction_states_at_300_K_per_cm3": 7.2e+19, "conduction_bottom_at": "zone-boundary point k = (0, 0, 1)", "distance_to_the_next_conduction_band_eV": 0.25, "hole_mass_mₑ": 0.78, "hole_masses_by_direction_mₑ": {"in the ab plane": 1.0, "along c": 0.54}, "hole_density_of_states_mass_mₑ": 3.7, "effective_density_of_valence_states_at_300_K_per_cm3": 1.8e+20, "valence_top_at": "Γ", "distance_to_the_next_valence_band_eV": 0.0}, "structure": {"cell": {"a": 8.211, "c": 12.675}, "sites": [["Ag", "4d", 0, 0.5, 0], ["P", "4c", 0, 0, 0], ["Xe", "8e", 0.25, 0.25, 0.25], ["F", "8f", 0, 0, 0.1276], ["F", "16k", 0.0838, 0.1786, 0], ["F", "16l", 0.116, 0.616, 0.1464]], "relaxed_in": "r²SCAN+rVV10", "starting_structure": "a measured one from the Crystallography Open Database"}, "ground_state": {"method": "r²SCAN+rVV10", "program": "dft", "energy_above_hull_meV_per_atom": 0, "magnetic_order": "none"}, "notes_on_the_results": {"notes": ["Two bands meet at the valence top.", "The remaining notes are on the crystal's structure and ground state.", "Its volume ends 6% smaller than in the measured structure from which it began. The calculation leaves out thermal and zero-point expansion.", "The crystal's relaxation began in space group I-4c2 with 28 atoms in the primitive cell, and ended within 0.03 Å of the higher symmetry of space group I4/mcm."]}, "run_times": {"this_property": ["r²SCAN+rVV10 single point with band energies, 6 runs (28 atoms, 3×3×3 k-mesh): from 14 s (bands at 18 k-points) to 85 s (bands at 320 k-points) on 16 vCPUs (AMD EPYC), summing to 5.5 min.", "r²SCAN+rVV10 single point with band energies (28 atoms, 3×3×3 k-mesh, bands at 1 k-point): 19 s on 4 vCPUs (AMD EPYC).", "BoltzTraP2, band interpolation and Boltzmann transport (28 atoms, 4 bands, 498 irreducible k-points): 8 s on 4 vCPUs (AMD EPYC).", "Together these used 90 vCPU-minutes."]}}